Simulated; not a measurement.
{"formula": "Pd12Cu3Al", "space_group": "P4/mmm", "property": "optical response and colour of a metal", "method": {"name": "r²SCAN", "program": "dft", "known_error": "In our tests on 21 metals, its reflectance near 633 nm missed the measured one by 4 percentage points in the median, but by 19 to 28 in copper, TiN and AuAl₂, and in an earlier test by 38 in VN."}, "notes": ["The spectrum is that of independent particles, without local fields or spin–orbit coupling. The free electrons' damping isn't calculated, but taken as 0.1 eV. The transitions between bands are smeared by 0.1 eV, and their lifetimes, which would smooth peaks and dips, are left out.", "A reflectance is a flat surface's at normal incidence, and the colour is that of its mirror reflection in daylight. They and ε are means over polarisations. The film is free-standing and has that mean ε, and the sunlight is AM1.5G. The sphere is far smaller than the wavelength, and a value for a range is a mean over photon energy.", "The lowest plasmon is taken as the first energy at which ε₁ rises through zero with an ε₂ under 2, or under 5 if that zero is sharp."], "values": {"unscreened_plasma_energy_of_free_electrons_eV": 5.46, "least_unscreened_plasma_energy_over_polarisations_eV": 5.36, "polarisation_of_plasmon_and_onset": "none, as they are those of the mean ε", "lowest_plasmon_eV": null, "interband_onset_eV": null, "reflectance_percent": {"450 nm": 62, "550 nm": 66, "633 nm": 69, "650 nm": 69}, "permittivity_at_633_nm": {"ε1": -13, "ε2": 18}, "interband_ε2": {"0.5 eV": 82, "0.75 eV": 47, "1 eV": 35, "1.25 eV": 27, "1.5 eV": 24, "2 eV": 17, "3 eV": 9.6, "5 eV": 5.8}, "plasmonic_quality_−ε1/ε2_at_633_nm": 0.7, "colour_CIELAB": {"L*": 85, "a*": 1, "b*": 3, "C*": 3}, "sunlight_absorbed_by_an_opaque_piece_percent": 28, "daylight_through_a_10_nm_film_percent": 24, "width_of_hyperbolic_range_eV": 0.0, "absorption_of_a_small_sphere_in_water_um2_per_um3": {"400 to 700 nm": 17, "700 to 1350 nm": 3.7}, "mean_interband_ε2_from_800_to_2500_nm": 40}, "structure": {"cell": {"a": 3.851, "c": 15.343}, "sites": [["Pd", "1a", 0, 0, 0], ["Pd", "1b", 0, 0, 0.5], ["Pd", "2g", 0, 0, 0.2491], ["Pd", "4i", 0, 0.5, 0.1243], ["Pd", "4i", 0, 0.5, 0.3749], ["Cu", "1c", 0.5, 0.5, 0], ["Cu", "2h", 0.5, 0.5, 0.2492], ["Al", "1d", 0.5, 0.5, 0.5]], "relaxed_in": "r²SCAN", "starting_structure": "a calculated one from the Alexandria database"}, "ground_state": {"method": "r²SCAN", "program": "dft", "energy_above_hull_meV_per_atom": 27, "magnetic_order": "none"}, "notes_on_the_results": {"notes": ["The free electrons' plasma energy is 5.46 eV (5.5 across c and 5.4 along c). The mean ε₁ first rises through zero at 7.29 eV, but with an ε₂ of 2.5 that is too damped to count as a plasmon. With such a loss a zero counts only if its width is under a fifth of its energy, and this one's width is 5.06 eV. The mean ε has no plasmon up to 24 eV.", "The mean ε₂ of the transitions between bands is already over 1 at 0.3 eV, the lowest energy that is looked at, so no onset is given.", "The absorption of a small sphere of it in water has no strong, clear peak between 0.5 and 5 eV, but rises to 83 μm² per μm³ by 5 eV. The sphere's plasmon needs ε₁ near −3.5 and a small ε₂.", "From 7.28 eV to 7.34 eV, ε₁ is negative for one polarisation and positive for another. But to count as hyperbolic it has to be larger in size than ε₂ in both, and no such range is 0.05 eV wide. Within that stretch it comes nearest at 7.30 eV, where ε is 0.03 + 2.5i across c and −0.03 + 2.5i along c."]}, "run_times": {"this_property": ["r²SCAN single point with independent-particle optics (16 atoms, 256 k-points, 128-point k-mesh for the optics, 272 bands, k·p interpolation between the k-points): 5.2 min on 4 vCPUs (Intel Xeon)."]}}